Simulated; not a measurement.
{"formula": "MnZnSn4", "space_group": "I4/mcm", "property": "magnetic ground state among collinear orders", "method": {"name": "r²SCAN", "program": "dft", "known_error": "On metals of V to Ni other than oxides and halides in our tests, it told rightly whether a magnet has a net moment or is an antiferromagnet in 82 of 96, made strong magnets' net moments 14% too large on average, and gave moments to 13 of 22 that have no magnetic order. Its competing phases and elements may have used any of our builds. Put on one zero, their energies agreed within 0.13 meV per atom in nine of ten, but about one magnetic run in fifty ended in another state."}, "notes": ["The moments are spins alone, and a site's is that within a sphere whose radius is about 0.4 of its atom's shortest bond.", "The values with spin–orbit coupling rest on a further run, with no atom moved and the spins started along c. All the others leave it out.", "r²SCAN puts grey tin, the reference for Sn, about 0.1 eV per atom too far below white tin, the metal (against the real difference in Mehl et al., arXiv:2010.07168). So a metal's formation energy can be about 0.1 eV too high for each Sn atom, as our fit to measured intermetallics also finds, with a wide scatter. That changes its energy above the hull only where elemental Sn is a competing phase.", "Plain r²SCAN's moments in the antiferromagnetic metals that we tested were about right where the measured ones are large, but 1 to 2 μB too high where those are about 2 μB or less. Plain r²SCAN also gives moments, small or large, to many metals that have no magnetic order."], "caution": "Some of these results are doubtful; see the notes after them.", "structure": {"cell": {"a": 6.902, "c": 11.245}, "sites": [["Mn", "4a", 0, 0, 0.25], ["Zn", "4c", 0, 0, 0], ["Sn", "16l", 0.157, 0.657, 0.1358]], "relaxed_in": "r²SCAN", "starting_structure": "a calculated one from the Alexandria database"}, "values": {"magnetic_order": "antiferromagnetic", "kind_of_order_is_decided_in_this_method": true, "net_moment_μB_per_formula_unit": 0.0, "site_moments_μB": {"Mn": [3.62, -3.62]}, "with_spin_orbit": {"sizes_of_spin_moments_μB": {"Mn": 3.63}}, "without_it_on_the_same_k_points": {"sizes_of_spin_moments_μB": {"Mn": 3.63}}, "list_of_orders": [{"order": "the ground state's order (spins opposed in all of the Mn–Mn pairs at 4.87 Å and all at 5.71 Å)", "energy_meV_per_magnetic_atom": -173}, {"order": "spins opposed in half of the Mn–Mn pairs at 4.87 Å and all at 5.71 Å", "energy_meV_per_magnetic_atom": -152}, {"order": "spins opposed in half of the Mn–Mn pairs at 4.87 Å and none at 5.71 Å", "energy_meV_per_magnetic_atom": -149}, {"order": "spins opposed in all of the Mn–Mn pairs at 4.87 Å and none at 5.71 Å", "energy_meV_per_magnetic_atom": -142}, {"order": "parallel spins", "energy_meV_per_magnetic_atom": 0}]}, "ground_state": {"method": "r²SCAN", "program": "dft", "energy_above_hull_meV_per_atom": 138}, "notes_on_the_results": {"notes": ["By their coarse meshes of k-points, the list's energies can be several meV off.", "Spins are opposed in all of the Mn–Mn pairs at 4.88 Å and in all at 5.62 Å. The spins form alternating (101) layers, 2.9 Å apart.", "This is the lowest state found from seven collinear starts. The list's distances and energies, per Mn, are from rougher runs with fewer k-points, on the structure relaxed from parallel spins. With the two compared states relaxed and with the full k-points, this state lies 184 meV per Mn below parallel spins. The list leaves out further states, from −107 up."]}}